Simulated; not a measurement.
{"formula": "NaSi3BO8", "space_group": "P-1", "property": "the thermal expansion, the Grüneisen parameter, and the volume and bulk modulus when warm", "method": {"name": "quasi-harmonic phonons, starting from the crystal as relaxed in r²SCAN", "program": "The DFT code; the learned potential PET-OMAD; the learned potential PET-MAD; the learned potential PET-OMat", "settings": {"functional": "r2SCAN", "axes": false}, "run_in": "r²SCAN", "by_quantity": ["bulk modulus: r²SCAN, Reuss's bound at 300 K", "Grüneisen parameter: r²SCAN, quasi-harmonic to first order, at 300 K", "heat capacity: r²SCAN, quasi-harmonic to first order, at constant pressure, with the electrons' part, if any, at 300 K", "linear thermal expansion: r²SCAN, quasi-harmonic to first order, at 300 K; a mean over directions", "mean linear thermal expansion: r²SCAN, quasi-harmonic to first order; a mean over directions"], "in_general": "Phonons at a few wavevectors are calculated with the crystal pulled and pushed, after relaxing it in the chosen functional. Grüneisen's relation gives the expansion, at the volume of 0 K. Further anharmonicity and magnetic disorder are left out. For 50 simple crystals at 300 K, PBEsol and r²SCAN were typically 5–10% off measurement, and one time in ten a quarter off (Adachi, 2009; Corruccini and Gniewek, 1961; others). The DFT code gives the forces and stresses. Our own scripts take the compliance and the phonons by finite differences, and sum over the modes. Learned potentials, on structures that they relaxed, usually guide the choice of wavevectors and swelling.", "caveats": ["Learned potentials only chose its wavevectors and screened its stability.", "This first-order formula was chosen here over the full quasi-harmonic one because it matched measured expansions better, and this crystal may have been among those compared."]}, "caution": "Some of these results are doubtful; see the notes after them.", "values": {"mean_linear_thermal_expansion_at_300_K_by_r²SCAN_in_10⁻⁶/K": 7.4, "mean_linear_thermal_expansion_from_300_to_1000_K_by_r²SCAN_in_10⁻⁶/K": 9.1, "mean_Grüneisen_parameter_at_300_K_by_r²SCAN": 0.69, "thermal_pressure_coefficient_at_300_K_by_r²SCAN_in_MPa/K": 1.5, "Reuss_bulk_modulus_at_300_K_by_r²SCAN_in_GPa": "66.6 (and 70.8 at 0 K without vibrations)", "heat_capacity_at_constant_pressure_at_300_K_by_r²SCAN_in_J/(K·mol_of_atoms)": 15.0, "volume_at_300_K_with_vibrations_by_r²SCAN_in_Å³_per_atom": "11.47 (and 11.31 without them)", "mean_linear_thermal_expansion_at_300_K_in_the_full_quasi-harmonic_approximation_by_r²SCAN_in_10⁻⁶/K": 7.6, "share_of_the_positive_part_of_the_expansion_at_300_K_that_modes_with_a_negative_Grüneisen_parameter_cancel_by_r²SCAN_in_%": 3}, "structure": {"cell": {"a": 6.818, "b": 7.194, "c": 7.441, "alpha": 115.37, "beta": 100.68, "gamma": 107.03}, "sites": [["Na", "2i", 0.1322, 0.2629, 0.2483], ["Si", "2i", 0.2096, 0.8161, 0.1964], ["Si", "2i", 0.3192, 0.8028, 0.6009], ["Si", "2i", 0.3541, 0.5471, 0.8192], ["B", "2i", 0.2216, 0.173, 0.8523], ["O", "2i", 0.0035, 0.143, 0.8722], ["O", "2i", 0.2035, 0.7085, 0.3491], ["O", "2i", 0.2119, 0.9427, 0.7492], ["O", "2i", 0.2349, 0.6506, 0.982], ["O", "2i", 0.2721, 0.2801, 0.7303], ["O", "2i", 0.2748, 0.571, 0.6101], ["O", "2i", 0.3827, 0.3103, 0.0735], ["O", "2i", 0.4181, 0.0619, 0.3256]], "relaxed_in": "r²SCAN", "starting_structure": "a measured one from the Crystallography Open Database"}, "notes_on_the_results": {"notes": ["Thermal expansion, quasi-harmonic to first order, in the DFT code with r²SCAN. The phonons are frozen waves at one special wavevector, in a supercell of 52 atoms, with the crystal pulled and pushed by up to 0.8%. The wavevectors were chosen by the learned potentials PET-OMAD and PET-MAD, which give 7.9 and 6.8 × 10⁻⁶/K for the mean coefficient, on structures that the potentials relaxed and DFT didn't. In our tests on smaller cells such a set typically missed a denser one's mean coefficient by 1%, and one time in ten by 4%.", "At 300 K the mean linear coefficient is 7.4 × 10⁻⁶/K. The mean coefficient is 3.6 at 100 K, 6.1 at 200 K, 8.2 at 400 K, 8.8 at 500 K, 9.5 at 700 K, 9.9 at 1000 K and 10.1 at 1300 K, and averages 9.1 from 300 to 1000 K. The modes and the stiffness are kept as at 0 K, so a real crystal's coefficient usually rises further when hot.", "At 300 K the coefficient is the mean Grüneisen parameter, 0.69, times the heat capacity, 2.17 J/(K cm³), over three times the bulk modulus, 67.8 GPa by Reuss's bound, all at the volume that zero-point motion gives at 0 K. The first two multiply to the thermal pressure coefficient, by which the pressure rises at fixed volume: 1.50 MPa/K. The full quasi-harmonic approximation, which lets the crystal soften as it swells and here, as a simplification, takes each frequency as a straight line in the strain, gives 7.6 × 10⁻⁶/K, and in insulators tends to overshoot.", "The lowest third of the modes, at 187 cm⁻¹ on average and with 59% of their kinetic energy on O, have a Grüneisen parameter of 1.03, and add 5.7 × 10⁻⁶/K to the mean coefficient. For the middle third (479 cm⁻¹, 72% on O) those are 0.30 and 1.2, and for the highest (994 cm⁻¹, 54% on O) 0.43 and 0.5. In our test, a finer set of wavevectors typically moved such a parameter by under 0.1, but by up to 0.4, and a frequency by up to 6%. Modes with a negative Grüneisen parameter cancel 3% of what the rest adds.", "Zero-point motion changes the static crystal's volume by +0.95%, and warming to 300 K by a further +0.39%, which makes 11.47 Å³ per atom. That takes the bulk modulus from the static crystal's 70.8 GPa to 66.6. The heat capacity at 300 K is 14.9 J/(K·mol of atoms) at constant volume, and 15.0 at constant pressure.", "The calculated modes' frequencies follow, in cm⁻¹ at the volume of 0 K, with each one's Grüneisen parameter under an even pressure in brackets. At q = (1/2, 1/2, 0): 66 (−0.23), 84 (0.82), 95 (−0.92), 102 (1.29), 102 (0.93), 114 (0.77), 122 (1.70), 142 (1.09), 146 (1.02), 157 (0.49), 157 (0.74), 164 (0.78), 182 (2.98), 188 (2.15), 193 (1.65), 197 (4.31), 217 (1.40), 228 (0.48), 231 (2.07), 251 (0.52), 258 (0.37), 269 (0.43), 277 (0.11), 298 (0.54), 304 (0.78), 319 (0.48), 326 (0.03), 336 (0.81), 345 (0.16), 355 (0.07), 369 (0.15), 376 (0.43), 381 (0.31), 394 (0.34), 418 (0.05), 426 (0.24), 427 (0.21), 433 (0.32), 454 (0.53), 459 (0.09), 484 (0.16), 510 (0.53), 524 (0.12), 531 (0.73), 535 (0.17), 537 (0.26), 572 (0.38), 594 (0.31), 634 (0.48), 649 (0.42), 675 (0.31), 702 (0.23), 745 (0.51), 758 (0.44), 779 (0.32), 807 (0.35), 870 (0.46), 874 (0.34), 902 (0.58), 911 (0.56), 934 (0.46), 952 (0.45), 970 (0.43), 976 (0.36), 1000 (0.45), 1006 (0.40), 1019 (0.49), 1030 (0.52), 1048 (0.46), 1054 (0.49), 1105 (0.34), 1112 (0.32), 1133 (0.35), 1138 (0.36), 1152 (0.39), 1173 (0.36), 1185 (0.36), 1222 (0.35). Here q is in the reciprocal axes of the conventional cell.", "In DFT the crystal is stable at the wavevectors that were calculated, near the volume that zero-point motion gives it, and hasn't been tested elsewhere. It is stable throughout the zone in the learned potentials PET-OMAD, PET-MAD and PET-OMat, on structures that the potentials relaxed and DFT didn't. Left out are defects, melting and other changes of phase, and any anharmonicity beyond the modes' shift with strain."], "on_the_method": {"caveats": ["The wavevectors were chosen by the learned potentials PET-OMAD and PET-MAD, which give 7.9 and 6.8 × 10⁻⁶/K for the mean coefficient, on structures that the potentials relaxed and DFT didn't. In our tests on smaller cells such a set typically missed a denser one's mean coefficient by 1%, and one time in ten by 4%.", "For the middle third (479 cm⁻¹, 72% on O) those are 0.30 and 1.2, and for the highest (994 cm⁻¹, 54% on O) 0.43 and 0.5. In our test, a finer set of wavevectors typically moved such a parameter by under 0.1, but by up to 0.4, and a frequency by up to 6%."]}}, "run_times": {"this_calculation": ["The learned potential PET-OMAD, relaxation, and quasi-harmonic phonons in supercells (26-atom unit cell): 4.3 min on 4 vCPUs (AMD EPYC).", "The learned potential PET-MAD, relaxation, and quasi-harmonic phonons in supercells (26-atom unit cell): 6.2 min on 4 vCPUs (AMD EPYC).", "The learned potential PET-OMat, relaxation, and quasi-harmonic phonons in supercells (26-atom unit cell): 4.3 min on 4 vCPUs (AMD EPYC).", "r²SCAN single point, 172 runs: from 6 s (26 atoms, 96 k-points) to 69 s (52 atoms, 18 k-points) on 16 vCPUs, summing to 39 min.", "Together these used 11 vCPU-hours."]}}